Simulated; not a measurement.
{"formula": "C17H15ClCuN2O2", "space_group": "P-1", "property": "magnetic ground state among collinear orders", "method": {"name": "r²SCAN+rVV10", "program": "dft", "known_error": "On insulators without a U in our tests, it told rightly whether a magnet has a net moment or is an antiferromagnet in 124 of 135, missed measured ordered moments by 0.4 μB on average, and gave an order to 9 of 22 that really have none. Its competing phases and elements may have used any of our builds. Put on one zero, their energies agreed within 0.13 meV per atom in nine of ten, but about one magnetic run in fifty ended in another state."}, "notes": ["The moments are spins alone, and a site's is that within a sphere whose radius is about 0.4 of its atom's shortest bond.", "A label such as N1 counts that element's sites, in the structure's order.", "r²SCAN binds monovalent Cu in oxides too weakly against divalent Cu and the metal, by about 0.1 eV for each Cu atom in our test against measurement. So it makes Cu₂O unstable against CuO and Cu, though the real one is stable. r²SCAN binds monovalent Cu in halides too weakly against divalent Cu and the metal, by 0.3 to 0.5 eV for each Cu atom in our tests against measurement. So it makes the real CuCl, CuBr and CuI unstable, and halides with less Cu too stable.", "Without a U, the gap in r²SCAN+rVV10 of a compound with moments on an open d shell can be several times too narrow."], "caution": "Some of these results are doubtful; see the notes after them.", "structure": {"cell": {"a": 7.307, "b": 8.948, "c": 11.867, "alpha": 85.41, "beta": 72.03, "gamma": 84.59}, "sites": [["N", "2i", 0.169, 0.407, 0.2914], ["N", "2i", 0.2639, 0.5691, 0.0894], ["H", "2i", 0.0104, 0.0005, 0.3159], ["H", "2i", 0.035, 0.1261, 0.4941], ["H", "2i", 0.0559, 0.0223, 0.0952], ["H", "2i", 0.1399, 0.179, 0.9043], ["H", "2i", 0.1344, 0.3838, 0.4709], ["H", "2i", 0.2584, 0.4182, 0.7929], ["H", "2i", 0.2747, 0.6159, 0.6202], ["H", "2i", 0.3187, 0.9873, 0.7937], ["H", "2i", 0.359, 0.6765, 0.8018], ["H", "2i", 0.3563, 0.7645, 0.9978], ["H", "2i", 0.3914, 0.7873, 0.6064], ["H", "2i", 0.4568, 0.1186, 0.2473], ["H", "2i", 0.4648, 0.9693, 0.8911], ["H", "2i", 0.4802, 0.9284, 0.423], ["H", "2i", 0.4734, 0.3824, 0.4456], ["Cu", "2i", 0.2457, 0.6198, 0.2553], ["C", "2i", 0.0539, 0.1148, 0.3096], ["C", "2i", 0.0676, 0.1822, 0.4067], ["C", "2i", 0.0971, 0.1366, 0.091], ["C", "2i", 0.1005, 0.1954, 0.1987], ["C", "2i", 0.1246, 0.3294, 0.3949], ["C", "2i", 0.1458, 0.2206, 0.9864], ["C", "2i", 0.1575, 0.3423, 0.1949], ["C", "2i", 0.2047, 0.3695, 0.9808], ["C", "2i", 0.2095, 0.4296, 0.0857], ["C", "2i", 0.2612, 0.4611, 0.8755], ["C", "2i", 0.3154, 0.603, 0.8808], ["C", "2i", 0.3145, 0.6538, 0.9898], ["C", "2i", 0.3631, 0.7158, 0.4441], ["C", "2i", 0.389, 0.6836, 0.5645], ["C", "2i", 0.4209, 0.8503, 0.381], ["C", "2i", 0.4372, 0.8807, 0.2611], ["C", "2i", 0.4662, 0.9803, 0.7988], ["O", "2i", 0.2949, 0.6114, 0.4059], ["O", "2i", 0.3816, 0.7997, 0.1963], ["Cl", "2i", 0.0843, 0.2552, 0.6938]], "relaxed_in": "r²SCAN+rVV10", "starting_structure": "a measured one from the Crystallography Open Database"}, "values": {"magnetic_order": "antiferromagnetic", "kind_of_order_is_decided_in_this_method": false, "net_moment_μB_per_formula_unit": 0.0, "site_moments_μB": {"N1": [0.05, -0.05], "N2": [0.04, -0.04], "Cu": [0.66, -0.66], "O1": [0.07, -0.07], "O2": [0.07, -0.07]}, "list_of_orders": [{"order": "spins opposed in all of the Cu–Cu pairs at 6.15 Å, all at 6.47 Å, all at 7.31 Å and all at 8.95 Å", "energy_meV_per_magnetic_atom": -0.2}, {"order": "spins opposed in none of the Cu–Cu pairs at 6.15 Å, all at 6.47 Å, all at 7.31 Å and none at 8.95 Å", "energy_meV_per_magnetic_atom": -0.1}, {"order": "spins opposed in all of the Cu–Cu pairs at 6.15 Å, all at 6.47 Å, all at 7.31 Å and none at 8.95 Å", "energy_meV_per_magnetic_atom": -0.1}, {"order": "spins opposed in none of the Cu–Cu pairs at 6.15 Å, all at 6.47 Å, none at 7.31 Å and none at 8.95 Å", "energy_meV_per_magnetic_atom": -0.1}, {"order": "the ground state's order (spins opposed in all of the Cu–Cu pairs at 6.15 Å, all at 6.47 Å, none at 7.31 Å and none at 8.95 Å)", "energy_meV_per_magnetic_atom": -0.1}, {"order": "parallel spins", "energy_meV_per_magnetic_atom": 0}]}, "ground_state": {"method": "r²SCAN+rVV10", "program": "dft", "energy_above_hull_meV_per_atom": 193}, "notes_on_the_results": {"notes": ["By their coarse meshes of k-points, the list's energies can be several meV off.", "The lowest orders that were compared lie within 1 meV per magnetic atom of each other, so in this method the crystal would order only below about 10 K, if at all, unless other pairs of spins couple more strongly.", "The magnetic order is undecided, since the lowest states are too close to rank with confidence. One of them has a net moment of 1.0 μB per formula unit, and the values are for another. Spins are opposed in all of the Cu–Cu pairs at 6.15 Å and in all at 6.47 Å. The spins form alternating (001) layers, 5.5 to 5.8 Å apart. With its spins parallel, the net moment is 1.00 μB per formula unit, which counts the spin outside the spheres too.", "This is the lowest state found from 17 collinear starts. The list's distances and energies, per Cu, are from rougher runs with fewer k-points, on the structure relaxed from parallel spins. With the full k-points, and relaxed only where that promised a gain, this state lies 0.1 meV per Cu below parallel spins. Relaxing this order promised next to no gain, so its structure is the one to which the parallel start relaxed. The order that is lowest in the list has no final run to set against this one, so the pattern of the opposed spins is in doubt. In the rougher runs, an opposed order at −0.1 meV per Cu has a gap in r²SCAN+rVV10 that is 0.10 eV wider than parallel spins'. The list leaves out further states, from −0.1 up."]}}